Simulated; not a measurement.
{"property": "XPS core-level shifts at a defect", "host": "4H-SiC", "formula": "SiC", "space_group": "P6_3mc", "defect": "an interstitial O next to an interstitial O", "symbol": "O_i–O_i(-2)", "charge": -2, "series": ["Core-level shifts of O in 4H-SiC", "Core-level shifts of the host's atoms around an interstitial guest next to an interstitial O in 4H-SiC"], "method": "Every value is calculated by DFT, and not measured, in the plane-wave PAW program VASP 6.6.1. The cell has 160 sites, on a lattice from r²SCAN in our DFT code, with one mean-value k-point, a cutoff of 410 eV and the PAW files C, O and Si_GW. The start is the lowest state of this charge in an earlier search of many sites, shapes and spins, in r²SCAN and HSE06. Its relaxation is in the meta-GGA r²SCAN, as a closed shell. That state's bonds, charges and core levels are used to choose at most three atoms, within 5.5 Å of the defect. On that structure, r²SCAN, the screened hybrid HSE06 and the GGA PBEsol give each one's binding energy as the difference of two total energies (ΔSCF), without and with a whole core hole. Its electron leaves the cell, the valence electrons relax, and the atoms and the other core electrons are held. The hole has no spin, and there is no spin–orbit coupling. Such an energy holds a constant of the PAW file, so only its shift is given, from a reference in the same supercell. Our own code aligns each cell with the perfect one by its far atoms' core levels, and takes out the potential of a charged defect's images, as Kumagai and Oba's point charges (Phys. Rev. B 89, 195205) in the crystal's calculated static permittivity. Bader charges are from critic2, with the smooth valence density summed in the whole density's basins, so they can differ from all-electron ones. The warm-ups start from neutral atoms' density, which in a charged cell draws a harmless warning from VASP's mixer (BRMIX).", "definitions": "A positive shift is to a higher binding energy. It's that between two peaks of one sample, with one Fermi level, in the limit of few defects. A defect that moves the Fermi level also moves all the peaks together, which isn't counted. A charged defect's own potential is counted, with no screening by free carriers or by a nearby defect of the other sign. The initial-state part is from the Kohn–Sham core level in the ground state, and the screening part is the rest, which is negative where the electrons screen the hole better than at the reference. The final state is the one that an SCF with a closed shell reached, and there are no satellites, widths or intensities. Few atoms lie beside a dilute defect, so a shift doesn't show that its peak could be seen. A small v is a vacancy.", "lab_check": "This method missed its lab check, whose mark was a mean miss of 25%. On 36 shifts of a host's atom with one or two known bonds changed, r²SCAN's mean miss was 0.63 eV, or 56% of the measured shifts' mean size (59% in HSE06 and 52% in PBEsol). Of the 34 that were measured at 0.3 eV or more, it gave 33 the right sign and 1 almost no shift, but it gave the smaller shift of Si–H in silicon the wrong sign. All are lines of O, C, Si, Ge or As, so no metal's line was checked, and none was measured at a lone defect in a bulk crystal. They are of the same bond at a surface, at an interface or in a film, where its strain, screening and charge differ. Our shift was too large in 13 of the 14 where our defect was charged (mostly O–H), and too small in 15 of the 22 where it was neutral. On 6 shifts between two forms of a guest, mostly in heavily doped or implanted samples, r²SCAN's mean miss was 2.55 eV (89%), with every sign right. Most of that miss is from two shifts in SiO₂ between forms of opposite charge, which it made about 2.5 times too large.", "known_error": "In our tests in r²SCAN, a cell about twice as large moved 35 shifts at 16 charged defects by a mean 0.02 eV (1.5% of their mean size) and at most 0.08, and 12 shifts at 6 neutral ones by a mean 0.04 eV (6%) and at most 0.15, at a deep defect in silicon. A cutoff of 600 eV with harder PAW files for the light elements moved 20 shifts by a mean 0.01 eV (0.7%). Like atoms' core levels in the perfect cells differ by up to 0.04 eV, and mostly by under 0.01, so a shift of under 0.1 eV means little. Searching 61 defects again, with three times the random moves, found a lower state at 7 of their 183 stable charges (4%).", "notes": ["In our tests on a few gas molecules, the frozen core of this PAW file for Si made Si 2p shifts about 10% larger than all-electron ΔSCF's in PySCF with bonds to F or Cl, and about 20% with bonds to O."], "lines": [{"line": "O 1s", "atom": "O1", "which": "the defect's own O", "neighbours_in_r²SCAN": "1 C at 1.44 Å and 2 Si at 1.63 to 2.09 Å", "Bader_charge_in_r²SCAN_e": -1.44, "against": "the line of O_C(+2) in the same crystal", "shift_eV": {"r²SCAN": -3.08, "HSE06": -3.09, "PBEsol": -2.78}, "agreement_between_methods": "The three methods agree on the sign. They span 0.31 eV, or 10% of their mean size.", "parts_in_r²SCAN_eV": {"initial_state": -3.75, "screening": 0.67}, "alignment_and_images_included_in_r²SCAN_eV": -1.23, "reference_sites_in_r²SCAN": [{"neighbours": "4 Si at 2.00 to 2.02 Å", "Bader_charge_e": -1.66}]}, {"line": "O 1s", "atom": "O2", "which": "the defect's own O", "neighbours_in_r²SCAN": "4 Si at 1.77 to 1.88 Å and 1 O at 2.30 Å", "Bader_charge_in_r²SCAN_e": -1.71, "against": "the line of O_C(+2) in the same crystal", "shift_eV": {"r²SCAN": -4.51, "HSE06": -4.57, "PBEsol": -4.22}, "agreement_between_methods": "The three methods agree on the sign. They span 0.35 eV, or 8% of their mean size.", "parts_in_r²SCAN_eV": {"initial_state": -5.3, "screening": 0.79}, "alignment_and_images_included_in_r²SCAN_eV": -1.23, "reference_sites_in_r²SCAN": [{"neighbours": "4 Si at 2.00 to 2.02 Å", "Bader_charge_e": -1.66}]}, {"line": "Si 2p", "atom": "Si4", "which": "the Si whose bonds the defect changes most, or one of several such, which is on or near a site of its own, 1.6 Å from the nearest part of the defect", "neighbours_in_r²SCAN": "2 O at 1.63 to 1.77 Å and 3 C at 1.88 to 2.00 Å", "Bader_charge_in_r²SCAN_e": 2.89, "against": "the line of Si on the same kind of site in the perfect crystal", "shift_eV": {"r²SCAN": -0.65, "HSE06": -0.68, "PBEsol": -0.66}, "shift_from_the_mean_line_of_all_its_sites_eV": {"r²SCAN": -0.63, "HSE06": -0.66, "PBEsol": -0.64}, "agreement_between_methods": "The three methods agree on the sign. They span 0.03 eV, or 5% of their mean size.", "parts_in_r²SCAN_eV": {"initial_state": -0.77, "screening": 0.12}, "alignment_and_images_included_in_r²SCAN_eV": -0.56, "reference_sites_in_r²SCAN": [{"share": 0.5, "neighbours": "4 C at 1.88 to 1.89 Å", "Bader_charge_e": 2.74, "shift_from_the_mean_eV": -0.02}, {"is_this_atom's": true, "share": 0.5, "neighbours": "4 C at 1.89 to 1.90 Å", "Bader_charge_e": 2.73, "shift_from_the_mean_eV": 0.02}]}], "structure_in_r²SCAN": {"shape": "One O lies between the sites, with 1 C at 1.44 Å and 2 Si at 1.63 to 2.09 Å. One O lies between the sites, with 4 Si at 1.77 to 1.88 Å and 1 O at 2.30 Å. Those two atoms are 2.30 Å apart. Of the host's other atoms, these have drawn apart: Si–C from 1.89 to 2.75 Å.", "largest_force_eV_per_Å": 0.03, "triplet_above_the_closed_shell_at_this_structure_and_k_point_eV": 2.91, "nearest_and_most_shifted_atoms": {"columns": "atom, x, y and z (Å from the defect's middle), Bader charge (e), and initial-state shift (eV; C 1s, O 1s and Si 2p) from its own site in the perfect crystal, or for one of the defect's own atoms from its reference", "rows": ["O1 0.495 0.286 0.999 -1.44 -3.75", "O2 -0.495 -0.286 -0.999 -1.71 -5.30", "C3 1.402 0.812 0.010 -1.53 -0.27", "Si4 -0.897 -0.517 0.711 +2.89 -0.77", "Si5 0.893 0.516 -1.793 +2.82 -0.82", "Si6 -0.579 -2.004 -1.756 +2.78 -0.63", "Si7 -2.026 0.501 -1.756 +2.78 -0.63", "Si8 0.871 0.505 3.045 +2.73 -0.35", "C9 -0.768 -0.442 2.702 -2.69 -1.41", "Si10 2.686 -0.309 0.677 +2.75 -0.83", "Si11 1.072 2.485 0.675 +2.75 -0.84", "C12 -0.664 -2.302 0.152 -2.74 -1.36", "C13 -2.328 0.577 0.150 -2.74 -1.36", "C14 1.025 -1.263 -2.521 -2.71 -1.25", "C15 -0.582 1.518 -2.521 -2.71 -1.25", "C16 -2.177 -1.257 -2.492 -2.71 -1.12", "Si17 -2.180 -3.095 0.721 +2.75 -0.86", "C18 2.509 1.449 -2.451 -2.71 -0.87"]}, "references": {"O_C(+2)": "One O lies on a 4-fold site of C, with 4 Si at 2.00 to 2.02 Å. The site of C that holds O is of kind 1 of 2, which has 4 Si at 1.88 to 1.90 Å in the perfect crystal."}, "primitive_cell_Å": ["3.0779 0.0000 0.0000", "-1.5390 2.6655 0.0000", "0.0000 0.0000 10.0772"], "supercell_matrix": [[0, 4, 0], [2, -1, -1], [-5, -2, 0]], "nearest_image_Å": 12.3}, "run_times": ["r²SCAN relaxation in VASP, with core levels and a triplet's single point, 2 runs (160 to 162 atoms): 523 to 726 s each on 16 vCPUs (AMD EPYC, Intel Xeon).", "r²SCAN relaxation of the perfect cell in VASP, with core levels and Bader charges (160 atoms): 369 s on 16 vCPUs (AMD EPYC).", "r²SCAN single point in VASP, and its Bader charges in critic2, 3 runs (160 to 162 atoms): 228 to 310 s each on 16 vCPUs (AMD EPYC).", "r²SCAN single points without a core hole and with each, in VASP, from a semilocal warm-up, 4 runs (160 to 162 atoms): 379 to 1,062 s each on 16 vCPUs (AMD EPYC).", "HSE06 single point without a core hole, in VASP, from a semilocal warm-up, 3 runs (160 to 162 atoms): 471 to 713 s each on 16 vCPUs (AMD EPYC).", "HSE06 single point with a core hole, in VASP, from a semilocal warm-up, 8 runs (160 to 162 atoms): 397 to 835 s each on 16 vCPUs (AMD EPYC).", "PBEsol single points without a core hole and with each, in VASP, from a semilocal warm-up, 4 runs (160 to 162 atoms): 113 to 284 s each on 16 vCPUs (AMD EPYC).", "PBEsol single point without a core hole, in VASP, from a semilocal warm-up (160 atoms): 72 s on 16 vCPUs (AMD EPYC)."]}